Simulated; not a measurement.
{"step": "Ti(N(CH3)2)3* → Ti(N(CH3)2)2* + N(CH3)2*", "face": "TiN(100)", "about": "Part of a network of reactions for the thermal atomic layer deposition of TiN on itself. The slab was cut from the crystal at rev-vdW-DF2's lattice (a = 4.230 Å), and is 6.4 Å thick, with its lowest 50% of atoms held and N and Ti outermost. In rev-vdW-DF2 it had the lowest surface energy of 6 endings with the film's own formula, of 6 low-index faces that aren't polar, each in its smallest cell. In rev-vdW-DF2's tests of this slab with Cl, CO and an adatom, a finer k-mesh than the energies' moved an energy of adsorption by up to 0.03 eV (1.4%), a wider cell (where the site was the same) by 0.010 eV (0.5%), and more held layers by 0.12 eV (6.2%), where the percentages are of those energies' mean size. Its low work function can bring the program's warning of density in the vacuum, but 7.5 Å more vacuum moved the energies of NH₃, NH₂ and Br by under 0.001 eV (0.1% of their binding). Vibrations are taken on a rigid slab, so by the reduced mass the stretch of a bond to one of its N, other than H's, can be a quarter or more too low.", "method": "Plane-wave PAW DFT in our DFT code. rev-vdW-DF2 made the structures and vibrations, from starts that learned potentials proposed, and r²SCAN+rVV10, optB88-vdW and RPBE are single points on those structures. optB88-vdW is close kin to rev-vdW-DF2, so their agreement shows little, and RPBE has no dispersion, so it binds large fragments too weakly. A star marks what is adsorbed. Each fragment is alone in its cell on a clean face, where a film that grows is crowded and rough. Energies are electronic, with no zero-point energy unless they say so. The slab is Ti60N60, with its lowest 60 atoms held, in a cell of 1.34 nm² by 25 Å, with a dipole correction. Its k-mesh is 2×2 shifted for structures and 2×2 shifted for energies, which are extrapolated from a Gaussian smearing of 0.2 eV. Each energy had a search for lower electronic states. rev-vdW-DF2's also tested for a magnet, and the other methods have spin only where it found one. Wavenumbers are with the slab held still, so by the reduced mass the stretch of a bond to one of its atoms is too low, by up to about half where that atom is much the lighter. Reactants and products are each at their lowest found, and apart, from runs that aren't among those timed here. Atoms count as bonded within 1.22 times the sum of their covalent radii plus 0.1 Å, and hollows of different stacking aren't told apart.", "search": "The learned potential PET-MAD began 18 scans and 40 guesses with the bonds half made, and refined the lowest, which it also tried at 24 other places. Another learned potential climbed from 32 copies of the lowest tops. DFT tried 4 of the lowest paths, and a lower one may exist. Moves between sites and conformers are taken to be faster than the step. One calculator jumped between all these structures, which is the likely cause of any warning on its trajectory's energy.", "known_errors": ["Against 15 barriers of small molecules on Ru, Rh, Ir and NiAl, derived from measurements (three are those of functionals that match molecular beams, one of them RPBE), the mean absolute error was 0.41 eV (46% of the mean size) in rev-vdW-DF2, 0.50 (55%) in r²SCAN+rVV10, 0.35 (39%) in optB88-vdW and 0.16 (18%) in RPBE. On average rev-vdW-DF2 put the 7 from the gas 0.56 eV (77%) too low, the 5 splittings on the surface 0.29 eV (31%) too low and the 3 recombinations 0.28 eV (22%) too high. In rev-vdW-DF2, 29 differences between them of over 0.2 eV (0.87 on average) were 58% off, and 86% had the right sign. So rev-vdW-DF2 missed our pass mark (0.2 eV and 25%, with differences under 50% off and 85% right in sign). RPBE met it. Trends between faces are barely tested. No measured case had a halogen, a precursor or a large ligand, or was on Mo or a silicide.", "In all 26 whole reactions that were checked against tabulated enthalpies (of metal halides, carbonyls and RuO₄), all four methods put the way from the gaseous precursor to the film too far uphill, by a mean 1.6 to 1.9 eV a molecule (47% to 57% of the mean size). Their spread doesn't show this error, and how it's shared among the steps is unknown.", "A random 162 steps were searched again on PET-MAD alone, about three times as hard and from another seed. In rev-vdW-DF2 its top was over 0.1 eV lower (about 14% of a typical barrier) in 24, and that much higher in 11. Only 10 of the lower ones were converged saddles that lead to the products, and those were at most 0.5 eV lower.", "As a test of the program alone, VASP made r²SCAN+rVV10 single points on the same structures for 1099 steps of smaller fragments without spin. Its barriers differed from our DFT code's by a mean 0.004 eV (0.6% of their mean size), and by at most 0.03."], "outcome": "The top is a saddle that was converged on DFT's forces, with a negative curvature along its mode. DFT relaxations from its two sides gave the structures before and after it. Those could stop at 0.05 eV/Å, so either may be a shelf and no true minimum.", "top_above_the_reactants_eV": {"rev-vdW-DF2": 1.6, "r²SCAN+rVV10": 1.61, "optB88-vdW": 1.57, "RPBE": 1.46, "range": "0.15 eV, 10% of their mean size (0.04 eV without RPBE)"}, "reaction_energy_eV": {"rev-vdW-DF2": 0.78, "r²SCAN+rVV10": 0.65, "optB88-vdW": 0.73, "RPBE": 0.68, "range": "0.13 eV, 18% of their mean size (0.13 eV without RPBE)", "signs": "agree"}, "rates": {"about": "By transition-state theory, at kT/h over the highest in free energy of the top and the two sides, with no tunnelling, diffusion or count of equivalent paths. Where two fragments meet, a constant is per site, and is to be multiplied by both coverages. The adsorbate's atoms vibrate harmonically on a rigid slab, with imaginary modes and those under 50 cm⁻¹ raised to that, which understates the entropy of what is loosely bound.", "°C": [200, 300, 400], "forward": {"rev-vdW-DF2_zero_point_change_to_the_top_eV": -0.06, "rev-vdW-DF2_prefactor_over_the_top_at_300_°C_per_s": "1.8e+13", "log10_rate_constant_per_s": {"rev-vdW-DF2": [-3.1, -0.2, 1.8], "r²SCAN+rVV10": [-3.3, -0.3, 1.7], "optB88-vdW": [-2.8, 0.0, 2.0], "RPBE": [-1.7, 1.0, 2.9], "range": [1.6, 1.3, 1.2], "range_without_RPBE": [0.5, 0.3, 0.3]}}, "backward": {"rev-vdW-DF2_zero_point_change_to_the_top_eV": 0.0, "rev-vdW-DF2_prefactor_over_the_top_at_300_°C_per_s": "2.3e+12", "log10_rate_constant_per_s": {"rev-vdW-DF2": [3.7, 5.2, 6.2], "r²SCAN+rVV10": [2.1, 3.9, 5.2], "optB88-vdW": [3.4, 5.0, 6.1], "RPBE": [4.0, 5.5, 6.5], "range": [1.9, 1.6, 1.3], "range_without_RPBE": [1.6, 1.3, 1.0]}}}, "in_rev-vdW-DF2": {"apart": {"Ti(N(CH3)2)3*": "Ti to 1 N and 4 Ti; N to 1 Ti (×2)", "Ti(N(CH3)2)2*": "Ti to 1 N and 4 Ti; N to 1 Ti (×2)", "N(CH3)2*": "N to 1 Ti"}, "along_the_path": {"before": {"eV_against_the_top_on_the_structures_mesh": -1.6, "parting_Ti1–N24_Å": 2.05, "bonded": "Ti to 1 N and 4 Ti; N to 1 Ti (×2)"}, "top": {"eV_against_the_top_on_the_structures_mesh": 0.0, "parting_Ti1–N24_Å": 3.43, "bonded": "Ti to 1 N and 4 Ti; N to 1 Ti (×2)"}, "after": {"eV_against_the_top_on_the_structures_mesh": -0.85, "parting_Ti1–N24_Å": 4.95, "bonded": "Ti to 1 N and 4 Ti; N to 1 Ti (×3)"}}, "at_the_top": {"bonds_to_the_slab_Å": {"Ti1–N(s)": [1.93], "Ti1–Ti(s)": [2.82, 2.88, 3.17, 3.17], "N6–Ti(s)": [2.28], "N24–Ti(s)": [2.19]}, "own_bonds_Å": {"Ti1–N6": 2.05, "C2–N6": 1.47, "N6–C7": 1.46, "Ti1–N15": 1.92, "C11–N15": 1.44, "Ti1–C16": 2.65, "N15–C16": 1.46, "C20–N24": 1.46, "N24–C25": 1.46}, "bader_charge_e": -0.33, "bader_charges_e": {"Ti1": 1.44, "C2": 0.3, "N6": -1.17, "C7": 0.31, "C11": 0.36, "N15": -1.15, "C16": 0.31, "C20": 0.33, "N24": -1.11, "C25": 0.33}, "work_function_eV": {"clean": 3.18, "with_it": 2.97}, "d_band_centre_of_the_bonded_atoms_when_clean_eV": 0.79, "largest_move_of_a_slab_atom_Å": 0.28, "wavenumbers_cm-1": "150i 45 65 78 86 107 110 111 129 145 149 172 175 201 222 231 234 252 263 275 282 291 297 304 327 349 412 475 506 557 902 905 913 1014 1026 1044 1052 1055 1062 1093 1103 1107 1109 1114 1157 1177 1205 1239 1365 1369 1380 1383 1391 1394 1406 1407 1410 1419 1419 1421 1430 1434 1439 1444 1454 1463 2815 2822 2823 2829 2836 2842 2845 2858 2872 2874 2883 2885 2887 2941 2974 2984 2985 3032", "structure_Å": "Ti1 0.00 0.00 1.99; C2 2.18 1.78 2.85; H3 2.78 2.67 2.57; H4 2.71 0.88 2.50; H5 2.13 1.75 3.95; N6 0.84 1.85 2.25; C7 0.10 2.94 2.88; H8 -0.93 2.98 2.51; H9 0.59 3.92 2.67; H10 0.07 2.83 3.99; C11 -0.44 -2.84 3.41; H12 -1.42 -3.05 3.89; H13 0.35 -3.30 4.05; H14 -0.42 -3.34 2.43; N15 -0.22 -1.43 3.25; C16 -0.13 -0.73 4.53; H17 0.74 -1.06 5.13; H18 -0.01 0.37 4.37; H19 -1.05 -0.86 5.14; C20 -3.46 -0.33 2.84; H21 -4.50 -0.42 3.24; H22 -2.79 -0.30 3.73; H23 -3.22 -1.25 2.28; N24 -3.32 0.85 2.00; C25 -3.63 2.01 2.82; H26 -2.88 2.14 3.64; H27 -4.62 1.91 3.32; H28 -3.64 2.93 2.23; Ti(s) -2.29 1.10 0.08; Ti(s) 0.78 1.91 -0.03; Ti(s) -1.44 -1.86 -0.14; Ti(s) 1.57 -1.11 -0.08; N(s) -0.34 0.02 0.08"}}, "notes": ["Whatever has over nine atoms other than H is in a wider cell than the rest. Each energy is taken against its own cell's clean slab."], "run_times": ["a search for a fragment's poses with the learned potential PET-MAD (148 atoms): 1,073 s on 16 vCPUs (Intel Xeon).", "a search for a step's saddles with the learned potential PET-MAD (148 atoms): 2,434 s on 16 vCPUs (Intel Xeon).", "rev-vdW-DF2 search for a saddle and its ends in our DFT code, with the learned potential PET-MAD choosing the steps, 2 runs (148 atoms): 1,165 to 3,864 s each on 16 vCPUs (AMD EPYC).", "rev-vdW-DF2 relaxation of a slab in our DFT code (120 atoms): 53 s on 16 vCPUs (AMD EPYC).", "rev-vdW-DF2 single point on a slab in our DFT code, with a search for lower electronic states, 3 runs (120 to 148 atoms): 85 to 949 s each on 16 vCPUs (AMD EPYC, Intel Xeon).", "r²SCAN+rVV10 single point on a slab in our DFT code, with a search for lower electronic states, 2 runs (120 to 148 atoms): 229 to 297 s each on 16 vCPUs (AMD EPYC, Intel Xeon).", "optB88-vdW single point on a slab in our DFT code, with a search for lower electronic states, 2 runs (120 to 148 atoms): 51 to 63 s each on 16 vCPUs (AMD EPYC).", "RPBE single point on a slab in our DFT code, with a search for lower electronic states, 2 runs (120 to 148 atoms): 45 to 80 s each on 16 vCPUs (Intel Xeon).", "searches for saddles and their ends with a learned potential, and not DFT (148 atoms): 30 s on one shared H100.", "rev-vdW-DF2 force constants of an adsorbate by finite differences in our DFT code, 5 runs (148 atoms): 1,582 to 2,941 s each on 16 vCPUs (AMD EPYC, Intel Xeon)."]}